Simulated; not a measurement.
{"what": "Decomposition of SiCl3N(C(CH3)(NCH3))(CH3) in the gas", "formula": "SiC4H9N2Cl3", "about": "The first step by which one uncharged molecule falls into two, in the gas, which competes with atomic layer deposition. Routes of several steps, chains of radicals, reactions between molecules and those on surfaces weren't searched, and any of them can be far faster. The molecule is a precursor, a co-reactant or a possible by-product of a cycle that deposits a conductor, and may never have been made. Formulas show which atoms are joined, and no multiple bonds.", "method": {"program": "The DFT code, in Gaussian basis sets, with all electrons and scalar relativity (X2C), but for the values that are marked as in plane waves.", "search": "The learned potential OrbMol-v2 searched each species' shapes, conformers and spins. It also ranked the breaking of every bond outside a ring, and the usual eliminations, in which an atom or group moves through a ring of up to six to another that then leaves. It sought the saddles of up to six with low products. DFT followed the loss of each ligand from a metal, and what the potential found likeliest of the rest. Retro-ene steps, those that break two bonds of a ring, and most within one alkyl group weren't searched.", "structures": "The lowest few forms of each low spin, and the saddles, were relaxed in PBE0-D3(BJ), which also gave the harmonic vibrations. That used x2c-TZVPPall on C and H, and the energies' basis on other atoms.", "energies": "Single points on those structures, each with a search for lower electronic states, in x2c-TZVPPall (quadruple zeta from K on) with added diffuse functions, and with no counterpoise correction. Open shells are unrestricted, and so is a singlet where that lowers it. Each species has the spin that is lowest in ωB97M-V, which is the main method, and a saddle has the molecule's. ωB97M(2) is a double hybrid, which can fail badly for a partly filled d shell.", "CCSD(T)": "On restricted Hartree–Fock orbitals, in x2c-TZVPPall, plus MP2's change on going to x2c-QZVPPall with added diffuse functions. Hf to Hg instead have cc-pwCVTZ-PP and cc-pwCVQZ-PP, with core potentials. The valence is correlated, with any shells just under it. It isn't extrapolated to a complete basis.", "plane_waves": "Four functionals that are used on metals' surfaces are shown for comparison, and enter no rate. They are PAW single points on the same structures and spins, with 10 Å or more between periodic images, and cutoffs centred on 510 or 570 eV. RPBE has no dispersion, and optB88-vdW is close kin to rev-vdW-DF2, so their agreement shows little.", "thermal_terms": "An ideal gas of rigid rotors with unscaled harmonic vibrations, in one conformer. The entropy of modes under about 100 cm⁻¹ is damped by Grimme's formula. All the methods share these terms, and the spin–orbit shift.", "charges_and_bond_orders": "Intrinsic charges come from the DFT code's own form of intrinsic atomic orbitals, and bond orders are Wiberg–Mayer indices in similar orbitals.", "rates": "A channel with a saddle has transition-state theory's rate, with no tunnelling. One without is a rough ceiling, as no path was calculated: the equilibrium constant, times the rate at which its products would rejoin at every collision of hard spheres 5 Å across. That ceiling and kT/h cap every channel. A barrier to rejoining, a change of spin or the need to line up can make the real rate lower by powers of ten. Each is then slowed to 100 Pa of N2 by Lindemann and Hinshelwood's formula, with strong collisions and harmonic states. They're forward rates alone, and an error of 10 kJ/mol changes one 8-fold at 300 °C. The shared entropies' error can be tenfold too, and isn't in the spread."}, "check_against_measurements": "A check on 9 measured activation energies (of β-hydride elimination from alkyls of B, Al and Ga, and of the decay of SiH4, Si2H6 and GeH4) missed its marks, as only 5 gave a saddle in PBE0. With ωB97M-V added for such saddles, 9 of the same cases give one, and ωB97M-V is off by a mean of 10 kJ/mol (6.3%), and most on Si2H6, whose saddle lies under its products. Its changes between like molecules are 83% off, and too few are clear for a verdict. On 36 measured main-group bond enthalpies (nearly all to H, halogens or alkyls, and none of them to Ga or In), ωB97M-V is off by a mean of 10 kJ/mol (3.1%), and passes the marks that were set beforehand. Those had too few cases like this molecule's fastest channel to check it. Against 5 measured rates of silanes' and aluminium alkyls' eliminations at high pressure, the rates were off by a mean factor of 18.1 in ωB97M-V, 19.8 in PBE0-D3(BJ) and 86.0 in r²SCAN-D4. As free-energy barriers, in ωB97M-V, 8 differences between them of over 0.2 eV (0.68 on average) were 29% off, and 100% had the right sign. So ωB97M-V missed our pass mark (tenfold, with differences under 50% off and 85% right in sign). No transition metal's rate was checked, nor the slowing at low pressure.", "searched": {"starts_of_the_molecule": 44, "channels_ranked_by_the_learned_potential": 14, "saddles_sought": 2, "saddles_that_it_found": 1}, "doubts": ["A molecule with a ring or a multiple bond often falls apart fastest by a shift of hydrogen, a retro-ene step or its ring's opening, which the total lacks.", "Some of these results are doubtful; see the notes after them."], "channels": [{"reaction": "SiCl3N(C(CH3)(NCH3))(CH3) → CH3NC(CH3)NCH2 + SiHCl3", "how": "H moves from C to Si through a ring of 4 atoms, and the bond between that Si and N breaks", "products_less_the_molecule": {"enthalpy_at_298_K_kJ_per_mol": {"ωB97M-V": 213.5, "PBE0-D3(BJ)": 227.6, "r²SCAN-D4": 215.2, "ωB97M(2)": 211.9, "CCSD(T)": 202.9}, "agreement": "They agree on its sign, and span 25 kJ/mol, or 12% of ωB97M-V's.", "the_same_in_plane_waves": {"rev-vdW-DF2": 200.4, "r²SCAN+rVV10": 218.9, "optB88-vdW": 196.5, "RPBE": 145.7}, "PBE0-D3(BJ)_entropy_at_298_K_and_1_bar_J_per_mol_K": 186}, "saddle": {"notes": "It's the lowest of 32 tries with the learned potential, refined in PBE0-D3(BJ). Only the potential's own saddle, which lies close by, was followed downhill to both sides.", "over_the_molecule": {"enthalpy_at_298_K_kJ_per_mol": {"ωB97M-V": 254.9, "PBE0-D3(BJ)": 246.4, "r²SCAN-D4": 232.1, "ωB97M(2)": 256.7, "CCSD(T)": 254.8}, "agreement": "They agree on its sign, and span 25 kJ/mol, or 10% of ωB97M-V's.", "the_same_in_plane_waves": {"rev-vdW-DF2": 219.9, "r²SCAN+rVV10": 233.7, "optB88-vdW": 217.4, "RPBE": 227.6}, "PBE0-D3(BJ)_entropy_at_298_K_and_1_bar_J_per_mol_K": -17}, "in_PBE0-D3(BJ)": {"imaginary_wavenumber_cm⁻¹": 503, "breaking": [{"bond": "C–H", "length_Å": 1.704, "PBE0_order": 0.21}, {"bond": "Si–N", "length_Å": 2.957, "PBE0_order": 0.05}], "forming": [{"bond": "Si–H", "length_Å": 1.539, "PBE0_order": 0.63}], "atoms_Å": "C 0.000 0.000 0.000; H -0.977 -0.107 -0.475; H 0.485 0.886 -0.406; H 0.614 -0.867 -0.230; N -0.139 0.169 1.439; C -0.087 -0.862 2.257; C 0.083 -2.256 1.762; H -0.017 -2.941 2.599; H 1.071 -2.381 1.315; H -0.661 -2.497 1.001; N -0.281 -0.687 3.559; C 0.165 0.353 4.193; H 1.139 0.784 3.957; H -0.262 0.574 5.168; H -0.477 1.801 3.564; Si -0.653 1.820 2.036; Cl -2.701 1.277 2.476; Cl 1.368 2.646 2.004; Cl -1.226 3.004 0.429"}}, "forward_rate_at_300_°C": {"log10_per_s_in_100_Pa_of_N2": {"ωB97M-V": -11.0, "PBE0-D3(BJ)": -10.2, "r²SCAN-D4": -8.9, "ωB97M(2)": -11.1, "CCSD(T)": -11.0}, "in_ωB97M-V": {"at_high_pressure": {"log10_per_s": -11.0, "Arrhenius_energy_kJ_per_mol": 260, "log10_of_the_prefactor_per_s": 12.8}, "log10_of_the_share_of_10_Pa_of_this_reactant_that_this_step_alone_would_split_at_equilibrium": -2.8}}}, {"reaction": "SiCl3N(C(CH3)(NCH3))(CH3) → SiCl3NC(CH3)(NCH3) + CH3", "how": "a covalent bond breaks", "products_less_the_molecule": {"enthalpy_at_298_K_kJ_per_mol": {"ωB97M-V": 361.8, "PBE0-D3(BJ)": 355.1, "r²SCAN-D4": 319.4, "ωB97M(2)": 367.6, "CCSD(T)": 358.7}, "agreement": "They agree on its sign, and span 48 kJ/mol, or 13% of ωB97M-V's.", "the_same_in_plane_waves": {"rev-vdW-DF2": 348.5, "r²SCAN+rVV10": 322.8, "optB88-vdW": 337.0, "RPBE": 293.1}, "PBE0-D3(BJ)_entropy_at_298_K_and_1_bar_J_per_mol_K": 185}, "ceiling_on_the_forward_rate_at_300_°C": {"log10_per_s_in_100_Pa_of_N2": {"ωB97M-V": -13.3, "PBE0-D3(BJ)": -12.7, "r²SCAN-D4": -9.4, "ωB97M(2)": -13.8, "CCSD(T)": -13.0}, "in_ωB97M-V": {"at_high_pressure": {"log10_per_s": -13.3, "Arrhenius_energy_kJ_per_mol": 361, "log10_of_the_prefactor_per_s": 19.6}, "log10_of_the_share_of_10_Pa_of_this_reactant_that_this_step_alone_would_split_at_equilibrium": -9.6}}}, {"reaction": "SiCl3N(C(CH3)(NCH3))(CH3) → SiCl3N(C(CH3)(N))(CH3) + CH3", "how": "a covalent bond breaks", "products_less_the_molecule": {"enthalpy_at_298_K_kJ_per_mol": {"ωB97M-V": 356.1, "PBE0-D3(BJ)": 355.4, "r²SCAN-D4": 326.1, "ωB97M(2)": 359.5, "CCSD(T)": 346.2}, "agreement": "They agree on its sign, and span 33 kJ/mol, or 9% of ωB97M-V's.", "the_same_in_plane_waves": {"rev-vdW-DF2": 361.9, "r²SCAN+rVV10": 328.8, "optB88-vdW": 348.4, "RPBE": 316.4}, "PBE0-D3(BJ)_entropy_at_298_K_and_1_bar_J_per_mol_K": 163}, "ceiling_on_the_forward_rate_at_300_°C": {"log10_per_s_in_100_Pa_of_N2": {"ωB97M-V": -13.7, "PBE0-D3(BJ)": -13.7, "r²SCAN-D4": -11.0, "ωB97M(2)": -14.0, "CCSD(T)": -12.8}, "in_ωB97M-V": {"at_high_pressure": {"log10_per_s": -13.7, "Arrhenius_energy_kJ_per_mol": 359, "log10_of_the_prefactor_per_s": 19.0}, "log10_of_the_share_of_10_Pa_of_this_reactant_that_this_step_alone_would_split_at_equilibrium": -9.8}}}, {"reaction": "SiCl3N(C(CH3)(NCH3))(CH3) → SiCl3NHCH3 + CH3NCCH2", "how": "an elimination", "products_less_the_molecule": {"enthalpy_at_298_K_kJ_per_mol": {"ωB97M-V": 154.7, "PBE0-D3(BJ)": 169.4, "r²SCAN-D4": 154.0, "ωB97M(2)": 158.6, "CCSD(T)": 154.3}, "agreement": "They agree on its sign, and span 15 kJ/mol, or 10% of ωB97M-V's.", "the_same_in_plane_waves": {"rev-vdW-DF2": 151.0, "r²SCAN+rVV10": 158.2, "optB88-vdW": 146.3, "RPBE": 95.6}, "PBE0-D3(BJ)_entropy_at_298_K_and_1_bar_J_per_mol_K": 196}, "saddle": "In 48 tries the learned potential found no saddle that joins these, which doesn't show that there is none. It has no rate."}], "these_channels_together": {"conditions": "10 Pa of the vapour in 100 Pa of N2. In ωB97M-V at 300 °C the fastest is SiCl3N(C(CH3)(NCH3))(CH3) → CH3NC(CH3)NCH2 + SiHCl3, which has the rate of its saddle. It's for single molecules, with no oligomer counted.", "fastest_of_them_at_300_°C": "the same in every method", "log10_of_the_forward_rate_per_s": {"100 °C": {"ωB97M-V": -23.6, "PBE0-D3(BJ)": -22.5, "r²SCAN-D4": -20.4, "ωB97M(2)": -23.9, "CCSD(T)": -23.6}, "200 °C": {"ωB97M-V": -16.0, "PBE0-D3(BJ)": -15.0, "r²SCAN-D4": -13.4, "ωB97M(2)": -16.2, "CCSD(T)": -16.0}, "300 °C": {"ωB97M-V": -11.0, "PBE0-D3(BJ)": -10.2, "r²SCAN-D4": -8.8, "ωB97M(2)": -11.1, "CCSD(T)": -10.9}, "400 °C": {"ωB97M-V": -7.4, "PBE0-D3(BJ)": -6.7, "r²SCAN-D4": -5.0, "ωB97M(2)": -7.5, "CCSD(T)": -7.3}}, "spread_across_methods_in_powers_of_ten": {"100 °C": 3.4, "200 °C": 2.7, "300 °C": 2.3, "400 °C": 2.5}, "°C_at_which_the_forward_rate_reaches_0.01_per_s": {"ωB97M-V": 595, "PBE0-D3(BJ)": 575, "r²SCAN-D4": 495, "ωB97M(2)": 605, "CCSD(T)": 580}, "°C_at_which_SiCl3N(C(CH3)(NCH3))(CH3) → CH3NC(CH3)NCH2 + SiHCl3_alone_would_split_1%_of_10_Pa_of_its_reactant_at_equilibrium": {"ωB97M-V": 350, "PBE0-D3(BJ)": 390, "r²SCAN-D4": 355, "ωB97M(2)": 345, "CCSD(T)": 320}}, "species": [{"species": "SiCl3N(C(CH3)(NCH3))(CH3)", "spin_in_ωB97M-V": "singlet", "in_PBE0-D3(BJ)": {"bond_lengths_Å": {"C–H": [1.09], "C–N": [1.29, 1.35, 1.43, 1.44], "C–C": [1.48], "Si–N": [1.79], "Si–Cl": [2.07, 2.12]}, "further_contact_that_closes_a_ring_Å": {"Si–N": 1.96}, "dipole_moment_D": 7.37, "highest_filled_level_eV": -7.14, "orbital_gap_eV": 6.4, "zero_point_energy_kJ_per_mol": 363.5, "entropy_at_298_K_J_per_mol_K": 482, "atoms_Å": "C 0.000 0.000 0.000; H -0.700 -0.785 -0.300; H -0.076 0.815 -0.716; H 1.017 -0.399 -0.043; N -0.310 0.523 1.300; C -0.291 -0.158 2.463; C 0.073 -1.587 2.583; H 0.033 -1.928 3.614; H 1.081 -1.743 2.193; H -0.607 -2.191 1.980; N -0.643 0.683 3.382; C -0.792 0.511 4.790; H -0.527 -0.499 5.109; H -1.825 0.711 5.081; H -0.150 1.222 5.316; Si -0.827 2.081 2.027; Cl -2.809 2.392 2.553; Cl 0.538 3.283 3.022; Cl -0.860 3.167 0.211"}}, {"species": "CH3", "spin_in_ωB97M-V": "doublet", "in_PBE0-D3(BJ)": {"bond_lengths_Å": {"C–H": [1.08]}, "atoms_Å": "C 0.000 0.000 0.000; H 0.208 0.568 0.894; H -0.318 -1.029 0.076; H 0.110 0.460 -0.970"}}, {"species": "SiCl3N(C(CH3)(N))(CH3)", "spin_in_ωB97M-V": "doublet", "in_PBE0-D3(BJ)": {"bond_lengths_Å": {"C–H": [1.08, 1.09], "C–C": [1.5], "C–N": [1.26, 1.4, 1.46], "Si–N": [1.72], "Si–Cl": [2.03, 2.04]}, "atoms_Å": "C 0.000 0.000 0.000; H -0.275 -0.940 -0.479; H -0.078 0.802 -0.736; H -0.696 0.202 0.811; C 1.386 -0.090 0.568; N 1.526 -0.065 1.823; N 2.491 -0.225 -0.274; C 3.753 -0.359 0.455; H 4.570 -0.546 -0.233; H 3.674 -1.191 1.155; H 3.961 0.549 1.026; Si 2.431 -0.016 -1.975; Cl 4.282 -0.297 -2.758; Cl 1.818 1.856 -2.500; Cl 1.179 -1.340 -2.878"}}, {"species": "SiCl3NC(CH3)(NCH3)", "spin_in_ωB97M-V": "doublet", "in_PBE0-D3(BJ)": {"bond_lengths_Å": {"C–H": [1.09, 1.1], "C–N": [1.29, 1.36, 1.42], "C–C": [1.5], "Si–N": [1.69], "Si–Cl": [2.03, 2.04]}, "atoms_Å": "C 0.000 0.000 0.000; H 0.323 -0.838 0.621; H -0.496 -0.364 -0.908; H 0.866 0.571 -0.349; N -0.902 0.886 0.654; C -1.217 0.660 1.956; C -2.503 1.278 2.409; H -3.020 0.611 3.099; H -3.143 1.508 1.560; H -2.288 2.207 2.942; N -0.374 0.039 2.710; Si -0.320 -0.148 4.387; Cl -0.411 1.637 5.375; Cl -1.844 -1.334 5.051; Cl 1.428 -1.047 4.887"}}, {"species": "CH3NC(CH3)NCH2", "spin_in_ωB97M-V": "singlet", "in_PBE0-D3(BJ)": {"bond_lengths_Å": {"C–H": [1.09, 1.1], "C–N": [1.26, 1.41, 1.45], "C–C": [1.49]}, "atoms_Å": "C 0.000 0.000 0.000; H 0.338 0.836 0.622; H -0.428 0.242 -0.972; N 0.085 -1.205 0.350; C 0.632 -1.557 1.596; C -0.352 -1.574 2.720; H 0.131 -1.961 3.614; H -0.730 -0.567 2.913; H -1.211 -2.197 2.462; N 1.830 -1.924 1.765; C 2.731 -1.918 0.635; H 2.240 -2.145 -0.317; H 3.212 -0.939 0.535; H 3.522 -2.647 0.812"}}, {"species": "SiHCl3", "spin_in_ωB97M-V": "singlet", "in_PBE0-D3(BJ)": {"bond_lengths_Å": {"Si–Cl": [2.03], "Si–H": [1.47]}, "atoms_Å": "Cl 0.000 0.000 0.000; Si 0.128 -0.634 -1.925; H -1.222 -0.809 -2.472; Cl 1.119 -2.404 -1.990; Cl 1.131 0.745 -3.026"}}, {"species": "CH3NCCH2", "spin_in_ωB97M-V": "singlet", "in_PBE0-D3(BJ)": {"bond_lengths_Å": {"C–H": [1.08, 1.09], "C–C": [1.31], "C–N": [1.21, 1.45]}, "atoms_Å": "C 0.000 0.000 0.000; H -0.003 0.188 -1.064; H 0.878 -0.429 0.461; C -1.052 0.285 0.723; N -2.053 0.473 1.378; C -2.356 1.715 2.056; H -3.309 2.093 1.684; H -2.479 1.511 3.121; H -1.584 2.476 1.918"}}, {"species": "SiCl3NHCH3", "spin_in_ωB97M-V": "singlet", "in_PBE0-D3(BJ)": {"bond_lengths_Å": {"C–H": [1.09], "C–N": [1.45], "N–H": [1.01], "Si–N": [1.68], "Si–Cl": [2.03, 2.04]}, "atoms_Å": "C 0.000 0.000 0.000; H 0.536 -0.933 -0.199; H 0.739 0.771 0.219; H -0.608 -0.130 0.897; N -0.825 0.420 -1.116; H -1.630 -0.156 -1.297; Si -0.330 1.462 -2.336; Cl -1.912 1.746 -3.579; Cl 0.288 3.235 -1.546; Cl 1.245 0.769 -3.440"}}], "relaxed_again_in_plane_waves": {"method": "From the same search, relaxed in rev-vdW-DF2 with the spin held, and with vibrations by finite differences. Its entropy is harmonic, at 1 bar, with softer modes raised to 50 cm⁻¹.", "species": [{"species": "SiCl3N(C(CH3)(NCH3))(CH3)", "in_rev-vdW-DF2": {"spin": "singlet", "entropy_at_298_K_J_per_mol_K": 503, "wavenumbers_cm⁻¹_(imaginary_as_negative)": "44 64 82 94 105 107 133 163 167 207 225 228 264 289 301 366 463 526 529 582 586 628 804 919 1016 1059 1096 1111 1126 1154 1272 1355 1385 1400 1422 1425 1427 1448 1450 1456 1477 1636 2920 2932 2959 2968 2986 3008 3013 3052 3063"}}]}, "notes_on_the_results": {"doubts": ["The total lacks SiCl3N(C(CH3)(NCH3))(CH3) → SiCl3NHCH3 + CH3NCCH2, which has no rate but may be faster."]}, "run_times": ["search over shapes, conformers and spins, with the learned potential OrbMol-v2, 8 runs (4 to 19 atoms): 16 to 162 s each on 4 vCPUs (AMD EPYC, Intel Xeon).", "rev-vdW-DF2 relaxations and vibrations in plane waves, in the DFT code (19 atoms): 1,462 s on 8 vCPUs (AMD EPYC).", "single points in four functionals in plane waves, in the DFT code, 10 runs (4 to 19 atoms): 64 to 319 s each on 8 vCPUs (AMD EPYC).", "PBE0-D3(BJ) relaxations and vibrations, in the DFT code, 3 runs (15 to 19 atoms): 191 to 587 s each on 8 vCPUs (AMD EPYC).", "single points in four functionals, with PBE0's charges and bond orders, in the DFT code, 4 runs (15 to 19 atoms): 86 to 194 s each on 8 vCPUs (AMD EPYC).", "survey of the ways to fall apart, with the learned potential OrbMol-v2 (19 atoms): 85 s on 4 vCPUs (AMD EPYC).", "CCSD(T) in a triple-zeta basis, and MP2 in a quadruple-zeta one, in the DFT code, 4 runs (15 to 19 atoms): 382 to 1,360 s each on 32 vCPUs (AMD EPYC).", "PBE0-D3(BJ) relaxations and vibrations, in the DFT code, 5 runs (4 to 14 atoms): 8 to 128 s each on 4 vCPUs (AMD EPYC).", "single points in four functionals, with PBE0's charges and bond orders, in the DFT code, 5 runs (4 to 14 atoms): 8 to 81 s each on 4 vCPUs (AMD EPYC).", "CCSD(T) in a triple-zeta basis, and MP2 in a quadruple-zeta one, in the DFT code (4 atoms): 4 s on 4 vCPUs (AMD EPYC).", "CCSD(T) in a triple-zeta basis, and MP2 in a quadruple-zeta one, in the DFT code, in which at least one calculation stopped for want of memory, 2 runs (15 atoms): 153 to 187 s each on 16 vCPUs (AMD EPYC).", "search for a saddle point, with the learned potential OrbMol-v2, 2 runs (19 atoms): 323 to 645 s each on 4 vCPUs (AMD EPYC, Intel Xeon).", "CCSD(T) in a triple-zeta basis, and MP2 in a quadruple-zeta one, in the DFT code, 2 runs (10 to 14 atoms): 31 to 44 s each on 16 vCPUs (AMD EPYC).", "CCSD(T) in a triple-zeta basis, and MP2 in a quadruple-zeta one, in the DFT code, 2 runs (5 to 9 atoms): 9 to 17 s each on 8 vCPUs (AMD EPYC).", "PBE0-D3(BJ) saddle search and vibrations, in the DFT code (19 atoms): 308 s on 8 vCPUs (AMD EPYC)."]}